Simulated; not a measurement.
{"material": "amorphous SiO₂/largely crystalline HfO₂ with an oxide layer of 50% La and 50% Na", "family": "dipole layers between amorphous silica and largely crystalline hafnia", "design": {"dopant": "Na", "codopant": "La", "share": 50}, "added_cations_1e14_per_cm2": {"La": 3.63, "Na": 3.63}, "method": "Learned potentials made this structure. NEP89 quenched the two films, and PET-MAD relaxed them, and then, with every mass set to 25 u, melted the middle of the stack at 5000 K, held it at 3200 K for 4.5 ps, cooled it to 1400 K in 9 ps and then to 100 K, and relaxed it. r²SCAN at 500 eV (PAW, Γ point, dipole correction) then relaxed it for up to 12 steps, towards 0.12 eV/Å. Atoms tagged 0 stayed where the potentials put them, and those tagged 2 moved as one body. The undoped stacks' and crystalline oxides' values were calculated beforehand in the DFT code, with the same PAW files. A threshold shift is the vacuum step of a blank, which is the same stack with a layer of HfO₂, less this stack's.", "check_against_measurements": "This method missed its check: for six elements, differences between mean shifts were 0.32 V off, where 0.25 was allowed and predicting no change gives 0.44. That supports a large change's direction, and not its size. The other quantities are unchecked. No measured shift was compared for Na.", "limits": "There is no silicon channel, gate metal or fixed charge, and the layer was put at the interface by hand. The potentials have no explicit long-range electrostatics. PET-MAD's energies favour large dipoles more than r²SCAN's do, so it probably exaggerates differences between layers. The slab's free faces can set its gap. The melt's height is fixed by an assumed volume for each oxide, which the added thickness mostly repeats.", "note": "This is one small glass. Its step scatters from glass to glass by 0.6 to 1.2 V, depending on the layer, so only the mean of many is a prediction. A state's shares are as the DFT code divides it among the atoms, and another division would give other shares.", "zero_of_the_shifts": "The blank only adds HfO₂ to HfO₂, which should shift nothing, yet its vacuum step lies 0.26 ± 0.05 V from that of the stack with no layer, for an unknown cause. So the zero of these shifts is unsure by about that much, and those from the blank were mostly more negative than the measured ones.", "threshold_shift_of_all_cells_V": {"mean": -1.167, "standard_error": 0.083, "cells": 125, "mean_from_the_stack_with_no_layer": -0.897}, "r2SCAN": {"vacuum_step_hafnia_less_silica_eV": -0.842, "slab_gap_eV": 4.061, "highest_filled_state_shares": {"O": 0.93, "Si": 0.0, "Hf": 0.02, "Na": 0.0, "La": 0.05}, "lowest_empty_state_shares": {"O": 0.4, "Si": 0.0, "Hf": 0.6, "Na": 0.0, "La": 0.0}, "threshold_shift_V": -0.729, "largest_force_left_eV_per_angstrom": 0.045, "dopants": {"La": {"effective_coordination_number": 4.55, "oxygen_bond_angstrom": 2.369, "share_of_its_oxygens_on_Si": 0.33, "share_of_its_oxygens_on_Hf": 0.6}, "Na": {"effective_coordination_number": 3.1, "oxygen_bond_angstrom": 2.243, "share_of_its_oxygens_on_Si": 0.55, "share_of_its_oxygens_on_Hf": 0.45}}, "Si_O_Si_bridges": 45, "oxygens_on_one_Si": 6, "O_O_bonds": 0}, "structure_from_the_learned_potentials": {"cell_angstrom": [10.5, 10.5, 29.0], "elements": "O Si Si O O Si Si O O Si O O O O O O Si Si O O O O O Si O O O O O Si O O Si Si Si O O O O O Si O Si O O Si O Si O O O O O O Si Si Si O Si O Si O O O O O Si Si Si O O O O O O O Hf O O Hf Hf O Hf O Hf O O Hf O O O Hf O O Hf O Hf O O Hf O O O O Hf O O O Hf Hf O O O Hf O Hf O Hf O O O Hf O Hf O Hf O O O Hf O O Hf O O Hf O Hf O O O Hf O O Na O La Na La O O Na O La O O Na La O O", "tags": "0111011010010010000011001111000001011000110100110100011000110100110110001221211212112121121222211112112222122112222121112112211212111221221121221111111111111111", "positions_angstrom": [[3.617, 1.126, 7.552], [0.365, 1.087, 11.79], [7.169, 0.328, 11.663], [10.451, 1.478, 10.217], [2.63, 7.328, 5.726], [7.069, 5.65, 11.726], [2.978, 2.565, 11.437], [6.095, 4.151, 5.963], [4.665, 7.972, 11.428], [1.507, 3.139, 6.348], [9.418, 0.23, 6.18], [9.107, 7.776, 11.109], [2.141, 4.634, 6.11], [0.182, 6.115, 6.172], [6.088, 2.922, 10.349], [10.441, 2.784, 6.016], [6.279, 2.517, 6.153], [1.749, 6.162, 6.502], [7.219, 9.412, 7.031], [8.988, 1.961, 8.102], [6.915, 1.707, 12.554], [7.915, 9.666, 12.54], [2.459, 2.173, 5.452], [8.832, 9.543, 7.132], [7.318, 6.904, 12.771], [0.66, 9.993, 11.712], [5.679, 10.304, 11.358], [3.203, 9.936, 12.158], [9.32, 8.074, 6.736], [2.61, 7.685, 8.821], [4.846, 8.746, 6.493], [6.202, 2.205, 7.752], [6.778, 5.261, 6.953], [4.73, 9.355, 12.294], [9.443, 6.507, 7.108], [2.091, 8.313, 10.222], [6.449, 4.328, 12.548], [1.699, 2.822, 7.943], [9.465, 6.393, 8.739], [7.808, 2.2, 5.701], [8.53, 8.091, 12.603], [5.997, 6.056, 10.595], [3.26, 8.761, 6.269], [0.483, 5.85, 10.811], [5.09, 1.649, 5.436], [9.194, 1.832, 6.478], [2.975, 1.638, 10.06], [1.914, 8.972, 11.72], [9.324, 9.931, 8.631], [8.429, 5.274, 10.962], [3.969, 6.852, 9.135], [2.619, 8.9, 7.747], [6.53, 4.688, 8.453], [9.715, 1.51, 12.775], [5.927, 2.866, 11.953], [3.077, 2.262, 8.58], [6.088, 8.315, 7.399], [6.265, 6.781, 6.908], [9.584, 6.352, 10.395], [4.391, 2.436, 12.334], [3.602, 1.123, 5.922], [2.66, 4.041, 11.116], [8.343, 5.433, 6.609], [1.749, 6.509, 8.109], [5.194, 9.204, 13.805], [9.399, 8.114, 13.926], [5.746, 3.326, 8.83], [9.198, 0.897, 9.334], [5.208, 7.339, 10.051], [5.972, 8.356, 9.031], [3.092, 10.142, 5.419], [4.138, 3.494, 8.68], [4.09, 6.145, 19.569], [0.185, 7.875, 21.558], [0.234, 9.627, 23.512], [9.484, 9.362, 19.163], [1.6, 9.625, 22.038], [6.621, 6.03, 19.88], [6.615, 9.704, 19.949], [6.848, 2.618, 22.056], [0.294, 7.87, 19.46], [5.437, 0.873, 21.567], [7.587, 2.589, 17.823], [4.186, 7.757, 17.6], [9.44, 4.369, 23.148], [7.448, 6.243, 16.153], [8.292, 9.622, 23.578], [0.078, 4.549, 19.381], [1.011, 2.632, 19.726], [7.96, 4.368, 21.769], [6.417, 0.87, 17.898], [6.848, 6.119, 22.056], [3.035, 9.623, 23.572], [8.294, 6.122, 23.578], [1.599, 2.624, 22.035], [9.494, 6.434, 18.918], [5.248, 7.817, 19.425], [3.818, 0.966, 17.798], [1.332, 0.704, 17.863], [6.852, 9.62, 22.051], [1.434, 9.618, 19.93], [3.914, 2.633, 19.683], [5.478, 2.618, 23.528], [5.433, 4.368, 21.57], [1.598, 6.125, 22.037], [2.714, 7.875, 21.753], [8.944, 1.184, 18.464], [7.963, 7.87, 21.764], [9.438, 7.871, 23.148], [5.087, 4.33, 19.434], [4.135, 9.562, 19.494], [5.434, 7.864, 21.569], [8.293, 2.618, 23.581], [9.441, 0.872, 23.146], [5.479, 6.117, 23.528], [2.806, 9.644, 17.907], [0.183, 4.374, 21.556], [5.113, 0.945, 19.457], [1.236, 4.475, 17.818], [2.929, 9.468, 15.937], [0.236, 2.624, 23.513], [2.562, 2.629, 17.956], [6.522, 2.612, 19.88], [4.182, 4.372, 23.15], [5.478, 9.621, 23.519], [2.75, 6.128, 17.771], [1.386, 6.12, 19.898], [2.717, 0.873, 21.752], [8.043, 2.461, 15.931], [4.182, 7.871, 23.15], [6.852, 7.907, 18.116], [0.584, 10.449, 14.895], [0.137, 0.702, 19.406], [2.713, 4.377, 21.754], [0.234, 6.122, 23.514], [7.752, 9.847, 18.238], [0.188, 0.878, 21.556], [4.183, 0.871, 23.148], [1.772, 1.825, 12.311], [8.879, 4.064, 18.461], [7.965, 0.871, 21.761], [7.698, 5.893, 18.086], [3.036, 2.624, 23.564], [3.036, 6.125, 23.569], [0.744, 3.937, 9.852], [6.388, 4.3, 17.826], [1.051, 8.099, 15.064], [2.406, 6.049, 11.736], [8.937, 0.552, 14.717], [7.755, 9.563, 16.246], [3.763, 4.332, 17.799], [7.172, 4.334, 14.962], [1.817, 7.883, 12.879], [6.093, 8.045, 15.727], [2.294, 6.242, 15.872], [7.928, 0.743, 10.315], [1.187, 4.347, 15.535], [2.651, 0.827, 14.683], [2.38, 2.588, 15.977], [1.448, 7.955, 17.832]]}, "structure_after_r2SCAN": {"cell_angstrom": [10.5, 10.5, 29.0], "elements": "O Si Si O O Si Si O O Si O O O O O O Si Si O O O O O Si O O O O O Si O O Si Si Si O O O O O Si O Si O O Si O Si O O O O O O Si Si Si O Si O Si O O O O O Si Si Si O O O O O O O Hf O O Hf Hf O Hf O Hf O O Hf O O O Hf O O Hf O Hf O O Hf O O O O Hf O O O Hf Hf O O O Hf O Hf O Hf O O O Hf O Hf O Hf O O O Hf O O Hf O O Hf O Hf O O O Hf O O Na O La Na La O O Na O La O O Na La O O", "tags": "0111011010010010000011001111000001011000110100110100011000110100110110001221211212112121121222211112112222122112222121112112211212111221221121221111111111111111", "positions_angstrom": [[3.617, 1.126, 7.552], [0.319, 1.054, 11.775], [7.117, 0.356, 11.608], [10.448, 1.48, 10.199], [2.63, 7.328, 5.726], [7.003, 5.625, 11.704], [2.91, 2.535, 11.429], [6.095, 4.151, 5.963], [4.689, 7.995, 11.411], [1.507, 3.139, 6.348], [9.418, 0.23, 6.18], [8.991, 7.767, 11.02], [2.141, 4.634, 6.11], [0.182, 6.115, 6.172], [6.077, 2.916, 10.342], [10.441, 2.784, 6.016], [6.279, 2.517, 6.153], [1.749, 6.162, 6.502], [7.219, 9.412, 7.031], [8.988, 1.961, 8.102], [6.848, 1.699, 12.533], [7.807, 9.64, 12.454], [2.459, 2.173, 5.452], [8.832, 9.543, 7.132], [7.212, 6.912, 12.717], [0.586, 9.956, 11.637], [5.628, 10.368, 11.231], [3.147, 9.972, 11.982], [9.32, 8.074, 6.736], [2.61, 7.685, 8.821], [4.846, 8.746, 6.493], [6.202, 2.205, 7.752], [6.778, 5.261, 6.953], [4.681, 9.433, 12.173], [9.443, 6.507, 7.108], [2.029, 8.289, 10.183], [6.371, 4.319, 12.527], [1.699, 2.822, 7.943], [9.465, 6.393, 8.739], [7.808, 2.2, 5.701], [8.425, 8.083, 12.51], [5.935, 6.018, 10.57], [3.26, 8.761, 6.269], [0.408, 5.842, 10.875], [5.09, 1.649, 5.436], [9.194, 1.832, 6.478], [2.963, 1.622, 10.047], [1.864, 8.973, 11.655], [9.324, 9.931, 8.631], [8.37, 5.254, 10.953], [3.969, 6.852, 9.135], [2.619, 8.9, 7.747], [6.53, 4.688, 8.453], [9.633, 1.456, 12.723], [5.864, 2.852, 11.932], [3.077, 2.262, 8.58], [6.088, 8.315, 7.399], [6.265, 6.781, 6.908], [9.527, 6.334, 10.389], [4.332, 2.431, 12.312], [3.602, 1.123, 5.922], [2.57, 4.006, 11.1], [8.343, 5.433, 6.609], [1.749, 6.509, 8.109], [5.058, 9.379, 13.714], [9.331, 8.086, 13.797], [5.746, 3.326, 8.83], [9.195, 0.899, 9.328], [5.206, 7.338, 10.041], [5.972, 8.356, 9.031], [3.092, 10.142, 5.419], [4.138, 3.494, 8.68], [3.92, 5.827, 19.329], [-0.005, 7.56, 21.272], [0.044, 9.312, 23.227], [9.333, 9.055, 18.855], [1.41, 9.31, 21.752], [6.457, 5.73, 19.594], [6.447, 9.394, 19.672], [6.658, 2.303, 21.77], [0.115, 7.553, 19.17], [5.247, 0.558, 21.282], [7.417, 2.296, 17.59], [4.03, 7.425, 17.374], [9.25, 4.054, 22.862], [7.235, 5.954, 15.875], [8.102, 9.307, 23.292], [-0.087, 4.239, 19.076], [0.839, 2.327, 19.446], [7.77, 4.053, 21.484], [6.24, 0.574, 17.621], [6.658, 5.804, 21.77], [2.845, 9.308, 23.286], [8.104, 5.807, 23.292], [1.409, 2.309, 21.749], [9.359, 6.138, 18.521], [5.091, 7.495, 19.154], [3.645, 0.646, 17.514], [1.161, 0.396, 17.592], [6.662, 9.305, 21.766], [1.268, 9.3, 19.641], [3.743, 2.32, 19.403], [5.288, 2.303, 23.242], [5.243, 4.053, 21.284], [1.408, 5.81, 21.752], [2.524, 7.56, 21.468], [8.769, 0.877, 18.208], [7.773, 7.555, 21.478], [9.248, 7.556, 22.862], [4.916, 4.023, 19.157], [3.975, 9.255, 19.249], [5.244, 7.549, 21.283], [8.103, 2.303, 23.295], [9.25, 0.557, 22.861], [5.289, 5.802, 23.243], [2.641, 9.336, 17.709], [-0.007, 4.059, 21.27], [4.941, 0.639, 19.177], [1.052, 4.15, 17.504], [2.877, 9.098, 15.754], [0.046, 2.309, 23.228], [2.385, 2.334, 17.695], [6.347, 2.301, 19.61], [3.992, 4.057, 22.864], [5.288, 9.306, 23.233], [2.591, 5.813, 17.519], [1.207, 5.807, 19.606], [2.527, 0.558, 21.466], [7.953, 2.188, 15.73], [3.992, 7.556, 22.864], [6.689, 7.613, 17.838], [0.648, 10.22, 14.676], [-0.034, 0.392, 19.125], [2.523, 4.062, 21.468], [0.044, 5.807, 23.228], [7.588, 9.557, 17.98], [-0.002, 0.563, 21.27], [3.993, 0.556, 22.862], [1.721, 1.777, 12.298], [8.674, 3.774, 18.255], [7.775, 0.556, 21.475], [7.523, 5.6, 17.797], [2.846, 2.308, 23.279], [2.846, 5.81, 23.283], [0.67, 3.922, 9.863], [6.21, 3.996, 17.542], [0.979, 7.858, 14.919], [2.4, 6.032, 11.667], [8.986, 0.317, 14.634], [7.617, 9.293, 16.0], [3.59, 4.031, 17.55], [7.101, 4.016, 14.775], [1.865, 7.869, 12.791], [5.918, 7.817, 15.475], [2.208, 5.939, 15.614], [7.912, 0.775, 10.288], [1.175, 4.039, 15.121], [2.79, 0.515, 14.566], [2.302, 2.314, 15.736], [1.286, 7.647, 17.553]]}, "run_times": ["melt and quench of 2 cells with the learned potential PET-MAD, 64 runs (160 atoms): 2,275 to 6,032 s each on 4 vCPUs (AMD EPYC, Intel Xeon).", "r²SCAN relaxation, 125 runs (160 atoms): 146 to 963 s each on 16 vCPUs (AMD EPYC, Intel Xeon).", "HSE06 single point, 4 runs (160 atoms): 442 to 851 s each on 16 vCPUs (AMD EPYC, Intel Xeon)."]}